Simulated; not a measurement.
{"formula": "Na2CdSnS4", "space_group": "I-4", "property": "an insulator's quasiparticle gap, as photoemission measures it", "method": {"name": "G₀W₀, starting from the crystal as relaxed in r²SCAN+rVV10", "program": "dft", "settings": {"start": "PBE"}, "as_run": ["G₀W₀ from PBE, by the DFT code, on the structure that r²SCAN+rVV10 relaxed in the DFT code, with the screening's full dependence on frequency and without spin–orbit coupling or phonons."], "by_quantity": ["band gap, least direct gap: G₀W₀ from PBE"], "in_general": "One step of many-body perturbation theory corrects a starting functional's band edges for screened exchange and correlation. Excitons, phonons and spin–orbit coupling, which usually lower absorption edges, are left out. Started from r²SCAN it averaged 0.1 eV above 24 simple solids' measured gaps, and started from HSE06 0.3, scattering by 0.2. From r²SCAN, shallow filled d levels left gaps too narrow, by 1.4 eV in CuCl and 0.5 in ZnO, probably partly because our basis is incomplete. The DFT code calculates the quasiparticle levels. Our own scripts extrapolate them in plane waves and k-points, interpolate the corrections onto the crystal's denser bands, and for heavy atoms may estimate spin–orbit coupling from its effect in r²SCAN.", "caveats": ["One step of GW depends on its start. From PBE it usually leaves gaps too narrow, most with shallow filled d levels, or where it more than doubles PBE's gap."]}, "notes": ["G₀W₀ from PBE, by the DFT code, on the structure that r²SCAN+rVV10 relaxed in the DFT code, with the screening's full dependence on frequency and without spin–orbit coupling or phonons."], "values": {"band_gap_by_G₀W₀_from_PBE_in_eV": 3.31, "least_direct_gap_by_G₀W₀_from_PBE_in_eV": 3.31, "excess_of_the_least_direct_gap_over_the_band_gap_by_G₀W₀_from_PBE_in_eV": 0}, "structure": {"cell": {"a": 6.538, "c": 9.685}, "sites": [["Na", "2a", 0, 0, 0], ["Na", "2c", 0, 0.5, 0.25], ["Cd", "2b", 0, 0, 0.5], ["Sn", "2d", 0, 0.5, 0.75], ["S", "8g", 0.2122, 0.2657, 0.6243]], "relaxed_in": "r²SCAN+rVV10", "starting_structure": "a calculated one from the Materials Project"}, "notes_on_the_results": {"notes": ["Band gap by G₀W₀: 3.31 eV, direct, at Γ.", "In PBE, G₀W₀'s two edge states lie 1.95 eV apart. With bare exact exchange in place of PBE's exchange and correlation they would lie 8.6 eV apart, so screening takes back 5.3 eV. The quasiparticles' weights Z are 0.75 at the top and 0.79 at the bottom.", "Convergence: 32 k-points, with the screening and the empty bands cut off at 100 eV, give an unconverged 3.18 eV. Extrapolating the mesh, from 16 and 32 points, changes that by +0.02 eV. Extrapolating the basis, by runs with harder PAW files and cutoffs of up to 260 eV on a coarser mesh, and by a remainder that is fitted to higher cutoffs in small cells, changes it by +0.10 eV. The numerical error is about ±0.06 eV, mostly from the basis.", "Spin–orbit coupling changes r²SCAN's gap by under 0.02 eV."], "on_the_method": {"caveats": ["The numerical error is about ±0.06 eV, mostly from the basis."], "uncertainty_of_the_calculation": {"band gap": "0.06 eV"}}}, "run_times": {"this_calculation": ["G₀W₀@PBE quasiparticle energies with their ground state, 4 runs (8 atoms): from 31 s (4 k-points, 508 bands, 100 eV screening cutoff) to 2.3 min (4 k-points, 1,038 bands, 165 eV screening cutoff) on 4 vCPUs (AMD EPYC), summing to 6.1 min.", "G₀W₀@PBE quasiparticle energies with their ground state, 2 runs (8 atoms): 5.1 min (4 k-points, 2,013 bands, 260 eV screening cutoff) and 5.8 min (32 k-points, 508 bands, 100 eV screening cutoff) on 16 vCPUs (AMD EPYC).", "r²SCAN+rVV10 single point with band energies (8 atoms, 48 k-points, bands at 12 k-points): 9 s on 4 vCPUs (AMD EPYC).", "r²SCAN single point, 2 runs (8 atoms): 8 s (48 k-points) and 17 s (192 k-points) on 4 vCPUs (AMD EPYC).", "r²SCAN single point with band energies, 2 runs (8 atoms, 48 k-points): 14 s (bands at 5 k-points) and 18 s (bands at 109 k-points) on 4 vCPUs (AMD EPYC).", "r²SCAN+SOC single point with band energies (8 atoms, 48 k-points, with a search for the band edges over many further k-points): 20 s on 16 vCPUs (AMD EPYC).", "Together these used 3.5 vCPU-hours."]}}